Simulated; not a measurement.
{"formula": "AgHg2AlS4", "space_group": "I-42m", "property": "surface energy and band edges", "of": {"face": "(1 0 1)", "termination": "half a plane of Ag, with S at 0.82 Å beneath it as cut"}, "method": {"name": "r²SCAN on a slab, with HSE06 for the band edges that are marked so", "program": "dft", "known_error": "In our tests on ten faces, ionisation energies were on average 0.4 eV off in HSE06 and 0.8 in r²SCAN, and up to 1.1 and 1.7 too low (MgO), and seven faces' affinities 0.3 and 0.4 eV off on average, and up to 0.9 and 1.2; the surface energy is untested."}, "notes": ["The cut leaves half of one plane on each side, and a face that ends in a whole plane can have very different values.", "The cut breaks 5.5 Ag–S (2.57 Å) and 5.5 Hg–S (2.56 Å) bonds per nm², for the two new faces together.", "The slab is bare and stoichiometric. A learned potential (PET-OMat) chose its cut and starting positions, from which r²SCAN relaxed it, with its middle held. A reconstruction may have been missed.", "The values leave out spin–orbit coupling.", "The remaining notes are on the crystal's structure and ground state.", "r²SCAN puts Cu's and Ag's filled d levels too high, so such a compound's gap is typically 0.6 to 1.1 eV too narrow, and can close."], "caution": "Some of these results are doubtful; see the notes after them.", "values": {"surface_energy_J_per_m2": 0.3, "ionisation_energy_eV": 6.1, "electron_affinity_eV": 5.23, "ionisation_energy_hse06_eV": 6.56, "electron_affinity_hse06_eV": 4.99, "gap_at_face_eV": 0.87, "tensile_surface_stress_averaged_over_directions_N_per_m": -0.3, "outer_atoms_move_out_from_slab_middle_A": {"Ag": -1.0}}, "structure": {"cell": {"a": 5.837, "c": 11.056}, "sites": [["Ag", "2a", 0, 0, 0], ["Hg", "4d", 0, 0.5, 0.25], ["Al", "2b", 0, 0, 0.5], ["S", "8i", 0.2283, 0.2283, 0.3865]], "relaxed_in": "r²SCAN", "starting_structure": "a calculated one, made by putting other elements into a structure from the Materials Project or the Crystallography Open Database and relaxing it with the learned potential PET-OMat", "slab": {"atoms": 64, "thickness_A": 20.6, "surface_cell": {"a": 5.84, "b": 12.5, "gamma": 90.0}}}, "ground_state": {"method": "r²SCAN", "program": "dft", "energy_above_hull_meV_per_atom": 22, "magnetic_order": "none"}, "notes_on_the_results": {"notes": ["Relaxing moves Ag atoms by up to 1.2 Å, so the values are of a face that has rearranged, and may no longer end as it was cut."]}, "run_times": {"this_property": ["The learned potential PET-OMat, first guess at the structure, which DFT may not use (8 atoms): 7 s on 4 vCPUs (Intel Xeon).", "The learned potential PET-OMat, screening and relaxations of candidate slabs, 3 runs (at most 128 atoms): from 44 s (1 face) to 3.5 min (13 faces) on 16 vCPUs (Intel Xeon), summing to 5.5 min.", "r²SCAN relaxation in a fixed cell, 6 runs (cell with vacuum): from 24 s (32 atoms, 16 k-points, 2 steps) to 89 s (64 atoms, 8 k-points, 5 steps) on 16 vCPUs (AMD EPYC), summing to 4.8 min.", "r²SCAN single point, 6 runs: from 16 s (8 atoms, 180 k-points) to 40 s (16 atoms, 105 k-points) on 4 vCPUs (AMD EPYC), summing to 2.9 min.", "r²SCAN single point, 6 runs (cell with vacuum): from 18 s (32 atoms, 25 k-points) to 79 s (64 atoms, 15 k-points) on 16 vCPUs (AMD EPYC), summing to 3.6 min.", "r²SCAN single point with band energies, 3 runs (cell with vacuum): from 44 s (32 atoms, 25 k-points, bands at 28 k-points) to 2.9 min (64 atoms, 15 k-points, bands at 18 k-points) on 16 vCPUs (AMD EPYC), summing to 4.9 min.", "r²SCAN single point with band energies, 2 runs (8 atoms, bands at 1 k-point): 8 s (75 k-points) and 10 s (5×5×5 k-mesh) on 4 vCPUs (AMD EPYC).", "HSE06 single point with band energies (8 atoms, 75 k-points, bands at 2 k-points): 27 s on 16 vCPUs (AMD EPYC).", "HSE06 single point, 3 runs (cell with vacuum): from 3.1 min (24 atoms, 9 k-points) to 2.8 h (48 atoms, 6 k-points) on 16 vCPUs (AMD EPYC), summing to 3.1 h.", "Together these used 55 vCPU-hours.", "These runs were for 3 cuts of its faces together."]}}